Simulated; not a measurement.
{"formula": "YSc2Cu", "space_group": "Pnma", "property": "plasma frequency and Fermi velocity", "method": {"name": "r²SCAN", "program": "The DFT code and BoltzTraP2 26.3.1", "known_error": "In our tests on 28 metals, its plasma frequencies missed the measured ones by 13% in the median and were mostly too high, most of all in the magnets Fe and FeSn, at 1.7 and 2.6 times the measured."}, "notes": ["BoltzTraP2 interpolated the bands from 1136 irreducible k-points. The sums over the Fermi surface are at 300 K, without spin–orbit coupling. The plasma frequency is Drude's, unscreened. All electrons are taken to have one mean free path λ, which isn't calculated. Correlations that make electrons heavier are left out.", "These are the figures of the magnetic order that is given, and can change much with that order.", "The remaining notes are on the crystal's structure and ground state.", "r²SCAN can give a metal moments that are too large, or that the real one lacks, and can choose the wrong order."], "values": {"plasma_frequency_eV": 0.95, "rms_fermi_velocity_1e5_m_per_s": 1.2, "resistivity_times_mean_free_path_1e-16_ohm_m2": 73.3, "lowest_plasma_frequency_eV": 0.76, "highest_plasma_frequency_eV": 1.12, "resistivity_times_mean_free_path_along_best_axis_1e-16_ohm_m2": 61.1, "resistivity_times_mean_free_path_along_worst_axis_1e-16_ohm_m2": 92.5}, "structure": {"cell": {"a": 6.544, "b": 9.554, "c": 5.971}, "sites": [["Y", "4c", 0.0204, 0.25, 0.13], ["Sc", "8d", 0.1806, 0.0568, 0.6804], ["Cu", "4c", 0.404, 0.25, 0.9145]], "relaxed_in": "r²SCAN", "starting_structure": "a calculated one from the Alexandria database"}, "ground_state": {"method": "r²SCAN", "program": "dft", "energy_above_hull_meV_per_atom": 48, "magnetic_order": "antiferromagnetic"}, "notes_on_the_results": {"notes": ["The plasma frequency is 1.12 eV along a, 0.94 along c and 0.76 along b, with a root mean square of 0.95. On their own k-mesh, these sums have 0.56 states per eV and atom at the Fermi level.", "The resistivity times λ is 61.1 × 10⁻¹⁶ Ω m² along a, 72.8 along c and 92.5 along b, with a harmonic mean of 73.3."]}, "run_times": {"this_property": ["r²SCAN single point with band energies, 9 runs (16 atoms, 240 k-points, spin-polarised): from 59 s (bands at 320 k-points) to 2.5 min (bands at 66 k-points) on 16 vCPUs, summing to 15 min.", "BoltzTraP2, band interpolation and Boltzmann transport, 4 runs (16 atoms, 20 bands): from 4 s (66 irreducible k-points) to 8 s (1,136 irreducible k-points) on 4 vCPUs (AMD EPYC), summing to 20 s.", "Together these used 4.0 vCPU-hours."]}}